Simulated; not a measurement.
{"formula": "Eu7H12Br2", "space_group": "P-6", "property": "relaxed structure and formation energy", "method": {"name": "r²SCAN", "program": "dft", "known_error": "On compounds other than oxides and halides in our tests, it missed measured formation enthalpies by 0.06 eV per atom and volumes by 1.6% on average. Its competing phases and elements may have used any of our builds. Put on one zero, their energies agreed within 0.13 meV per atom in nine of ten, but about one magnetic run in fifty ended in another state."}, "notes": ["A learned potential took the relaxation's first steps, and DFT finished it. No distortion of lower symmetry was looked for, except any that an order of spins or orbitals brings, so the crystal may be unstable against one.", "The hull is built from a list of measured and predicted phases of these elements, in the same method. Most of those were relaxed by a learned potential and then loosely by DFT, which in a few left the potential's cell as it was.", "The formation energy leaves out zero-point energy, which matters with so much hydrogen.", "A label such as Eu1 counts that element's sites, in the structure's order.", "Our list of phases has no other structure of this formula, so none was compared.", "r²SCAN can make the volume of a compound of divalent Eu 5% too small.", "r²SCAN can choose the wrong magnetic order, or give one to a crystal that really has none."], "structure": {"cell": {"a": 9.763, "c": 3.895}, "sites": [["Eu", "1a", 0, 0, 0], ["Eu", "3j", 0.4045, 0.1011, 0], ["Eu", "3k", 0.108, 0.7153, 0.5], ["H", "3j", 0.1234, 0.2749, 0], ["H", "3j", 0.4261, 0.3661, 0], ["H", "3k", 0.0511, 0.4377, 0.5], ["H", "3k", 0.2134, 0.1078, 0.5], ["Br", "1c", "1/3", "2/3", 0], ["Br", "1f", "2/3", "1/3", 0.5]], "relaxed_in": "r²SCAN", "before_relaxation": {"source": "a guess, made by putting other elements into another crystal's structure, and relaxing or resizing it with learned potentials", "space_group": "P-6", "cell": {"a": 9.783, "c": 3.903}, "sites": [["Eu", "1a", 0, 0, 0], ["Eu", "3j", 0.4046, 0.1004, 0], ["Eu", "3k", 0.1081, 0.7155, 0.5], ["H", "3j", 0.1227, 0.2744, 0], ["H", "3j", 0.4253, 0.3656, 0], ["H", "3k", 0.0505, 0.4378, 0.5], ["H", "3k", 0.2134, 0.1086, 0.5], ["Br", "1c", "1/3", "2/3", 0], ["Br", "1f", "2/3", "1/3", 0.5]]}}, "values": {"formation_energy_eV_per_atom": -0.935, "energy_above_hull_meV_per_atom": 1, "cohesive_energy_eV_per_atom": 3.12, "band_gap_eV": 0.77, "gap_is_direct": true, "least_direct_gap_eV": 0.77, "density_g_per_cm3": 6.38, "volume_Å3_per_atom": 15.31, "magnetic_order": "ferromagnetic", "kind_of_order_is_decided_in_this_method": true, "net_moment_μB_per_formula_unit": 49.0, "dimensions_of_bonding": 3, "is_polar": false, "nearest_neighbours_Å": {"Eu–H": 2.33, "Eu–Br": 3.11}, "neighbours": {"Eu1": "9 H (3 at 2.33 and 6 at 2.66 Å) [EuH₉ tricapped trigonal prism]", "Eu2": "7 H at 2.34 to 2.72 Å and 2 Br at 3.11 Å (Br–Eu–Br 77°) [1 more Br at 3.94 Å]", "Eu3": "7 H at 2.41 to 2.53 Å and 2 Br at 3.15 Å (Br–Eu–Br 76°) [1 more Br at 4.05 Å]", "H1": "4 Eu (1 at 2.33, 1 at 2.34 and 2 at 2.41 Å)", "H2 and H3": "4 Eu at 2.40 to 2.53 Å", "H4": "5 Eu (1 at 2.51, 2 at 2.66 and 2 at 2.72 Å)", "Br1": "6 Eu at 3.15 Å", "Br2": "6 Eu at 3.11 Å"}, "shortest_distances_of_other_pairs_Å": {"Eu–Eu": 3.56}, "lowest_mixture_of_other_formulas": [{"formula": "Eu2H3Br", "space_group": "P-3m1", "share_of_atoms": 0.571, "formation_energy_eV_per_atom": -1.125, "structure_is_from": "the Materials Project"}, {"formula": "EuH2", "space_group": "Pnma", "share_of_atoms": 0.429, "formation_energy_eV_per_atom": -0.683, "structure_is_from": "the Materials Project"}], "energy_above_that_mixture_meV_per_atom": 1}, "notes_on_the_results": {"notes": ["Through its 9 H, Eu1 shares faces with 5 Eu, edges with 6 Eu, and corners with 6 Eu. Through its 7 H and 2 Br, Eu2 shares faces with 5 Eu, edges with 6 Eu, and corners with 6 Eu. Through its 7 H and 2 Br, Eu3 shares faces with 4 Eu, edges with 8 Eu, and corners with 4 Eu.", "The formation energy is relative to distorted bcc Eu (antiferromagnetic in r²SCAN), H₂ molecules and solid Br₂.", "The relaxed crystal is itself among the listed phases, one built by analogy with a form of Sr₇H₁₂Br₂.", "The band gap is direct, at a point near k = (0.16, 0.16, 0). Both edges of the gap belong to the majority spin. The valence bands are as high at Γ, to within 0.01 eV. r²SCAN puts europium's filled 4f states too high, so the real gap may be much wider than r²SCAN's. Here k is in the reciprocal axes of the conventional cell."]}, "run_times": {"relaxation_and_ground_state": ["The learned potential PET-OMat, first guess at the structure, which DFT may not use (21 atoms): 11 s on 4 vCPUs (AMD EPYC).", "r²SCAN single point, 6 runs (21 atoms, spin-polarised): from 22 s (54 k-points) to 40 s (72 k-points, light settings) on 4 vCPUs (Intel Xeon), summing to 3.2 min.", "r²SCAN single point, 32 runs (spin-polarised): from 8 s (21 atoms, 63 k-points, light settings) to 1.7 min (42 atoms, 80 k-points) on 16 vCPUs, summing to 13 min.", "r²SCAN relaxation (21 atoms, 72 k-points, spin-polarised, 5 steps): 18 s on 16 vCPUs (AMD EPYC).", "r²SCAN single point with band energies, 2 runs (21 atoms, 160 k-points, spin-polarised): 29 s (bands at 30 k-points) and 66 s (bands at 65 k-points) on 16 vCPUs.", "Together these used 4.1 vCPU-hours."]}}